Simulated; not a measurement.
{"formula": "La4Ti3O12", "space_group": "P-1", "property": "electric field gradients and quadrupole couplings", "method": {"name": "r²SCAN", "program": "dft", "known_error": "In our tests on 74 crystals, 83 quadrupole couplings of various elements lay typically 10% from the measured ones, and within 25% four times in five, though small ones can be far off."}, "notes": ["The gradients are for atoms at rest. Vzz is the tensor's principal value of largest size. A coupling is the size of eQVzz/h, for the isotope's tabulated quadrupole moment Q (Stone, IAEA, INDC(NDS)-0833, 2021). A site's number counts its element's sites in the structure's order.", "The remaining notes are on the crystal's structure and ground state.", "The gap in r²SCAN is typically 20 to 30% too narrow, by our tests."], "caution": "Some of these results are doubtful; see the notes after them.", "structure": {"cell": {"a": 5.537, "b": 5.646, "c": 7.913, "alpha": 91.42, "beta": 90.72, "gamma": 90.51}, "sites": [["La", "2i", 0.0113, 0.5392, 0.2678], ["La", "2i", 0.4891, 0.069, 0.2729], ["Ti", "1a", 0, 0, 0], ["Ti", "1b", 0, 0, 0.5], ["Ti", "1e", 0.5, 0.5, 0], ["O", "2i", 0.0777, 0.0104, 0.7569], ["O", "2i", 0.176, 0.2864, 0.4653], ["O", "2i", 0.2194, 0.2765, 0.0457], ["O", "2i", 0.2731, 0.7849, 0.0469], ["O", "2i", 0.2837, 0.8242, 0.4575], ["O", "2i", 0.412, 0.5158, 0.7732]], "relaxed_in": "r²SCAN", "starting_structure": "a calculated one from the Materials Project"}, "values": {"sites": {"La1": {"Vzz_1e21_V_per_m2": 7.93, "asymmetry": 0.91, "Vzz_axis": "at 76° to its shortest bond (to O)", "isotope": "139La", "quadrupole_coupling_size_MHz": 39.5, "highest_NQR_line_MHz": 7.71}, "La2": {"Vzz_1e21_V_per_m2": -11.7, "asymmetry": 0.66, "Vzz_axis": "at 21° to its shortest bond (to O)", "isotope": "139La", "quadrupole_coupling_size_MHz": 58.5, "highest_NQR_line_MHz": 12.0}, "Ti1": {"Vzz_1e21_V_per_m2": -1.03, "asymmetry": 0.49, "isotope": "49Ti", "quadrupole_coupling_size_MHz": 6.15, "highest_NQR_line_MHz": 1.29}, "Ti2": {"Vzz_1e21_V_per_m2": 10.9, "asymmetry": 0.14, "isotope": "49Ti", "quadrupole_coupling_size_MHz": 65.2, "highest_NQR_line_MHz": 14.0}, "Ti3": {"Vzz_1e21_V_per_m2": -13.8, "asymmetry": 0.15, "isotope": "49Ti", "quadrupole_coupling_size_MHz": 82.7, "highest_NQR_line_MHz": 17.7}, "O1": {"Vzz_1e21_V_per_m2": 2.25, "asymmetry": 0.66, "isotope": "17O", "quadrupole_coupling_size_MHz": 1.39, "highest_NQR_line_MHz": 0.389}, "O2": {"Vzz_1e21_V_per_m2": 2.43, "asymmetry": 0.81, "isotope": "17O", "quadrupole_coupling_size_MHz": 1.51, "highest_NQR_line_MHz": 0.412}, "O3": {"Vzz_1e21_V_per_m2": 1.99, "asymmetry": 0.69, "isotope": "17O", "quadrupole_coupling_size_MHz": 1.23, "highest_NQR_line_MHz": 0.343}, "O4": {"Vzz_1e21_V_per_m2": -2.24, "asymmetry": 0.83, "isotope": "17O", "quadrupole_coupling_size_MHz": 1.39, "highest_NQR_line_MHz": 0.377}, "O5": {"Vzz_1e21_V_per_m2": 3.0, "asymmetry": 0.58, "isotope": "17O", "quadrupole_coupling_size_MHz": 1.86, "highest_NQR_line_MHz": 0.528}, "O6": {"Vzz_1e21_V_per_m2": -2.88, "asymmetry": 0.13, "isotope": "17O", "quadrupole_coupling_size_MHz": 1.78, "highest_NQR_line_MHz": 0.533}}}, "ground_state": {"method": "r²SCAN", "program": "dft", "energy_above_hull_meV_per_atom": 84, "magnetic_order": "none"}, "notes_on_the_results": {"notes": ["Where the asymmetry is near 1, Vzz's sign and axis say little.", "The remaining notes are on the crystal's structure and ground state.", "Another structure of this formula, a measured one (COD 1526720) in space group R-3, lies 75 meV per atom below the crystal."]}, "run_times": {"this_property": ["r²SCAN single point with electric field gradients (19 atoms, 150 k-points): 13 s on 16 vCPUs (AMD EPYC)."]}}